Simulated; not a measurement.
{"formula": "RuPd7", "space_group": "Fm-3m", "property": "optical response and colour of a metal", "method": {"name": "r²SCAN", "program": "dft", "known_error": "In our tests on 21 metals, its reflectance near 633 nm missed the measured one by 4 percentage points in the median, but by 19 to 28 in copper, TiN and AuAl₂, and in an earlier test by 38 in VN."}, "notes": ["The spectrum is that of independent particles, without local fields or spin–orbit coupling. The free electrons' damping isn't calculated, but taken as 0.1 eV. The transitions between bands are smeared by 0.1 eV, and their lifetimes, which would smooth peaks and dips, are left out.", "A reflectance is a flat surface's at normal incidence, and the colour is that of its mirror reflection in daylight. They and ε are means over polarisations. The film is free-standing and has that mean ε, and the sunlight is AM1.5G. The sphere is far smaller than the wavelength, and a value for a range is a mean over photon energy.", "These are the figures of the magnetic order that is given, and can change much with that order. The plasma energy and colour can be far off if the moments are false. Its magnetic order, with its orbitals, has less symmetry than the structure, and so adds to any difference between polarisations. Domains, or warmth, would average that part out.", "The lowest plasmon is taken as the first energy at which ε₁ rises through zero with an ε₂ under 2, or under 5 if that zero is sharp. The strongest peak of energy loss can lie far higher.", "The remaining notes are on the crystal's structure and ground state.", "r²SCAN can give a metal moments that are too large, or that the real one lacks, and can choose the wrong order."], "caution": "The crystal's structure or ground state is in some doubt; see the notes after the results.", "structure": {"cell": {"a": 7.812}, "sites": [["Ru", "4a", 0, 0, 0], ["Pd", "4b", 0.5, 0.5, 0.5], ["Pd", "24d", 0, 0.25, 0.25]], "relaxed_in": "r²SCAN", "starting_structure": "a guess, made by putting other elements into a known structure and scaling its cell"}, "values": {"unscreened_plasma_energy_of_free_electrons_eV": 3.6, "polarisation_of_plasmon_and_onset": "in the direction in which the crystal conducts best", "lowest_plasmon_eV": 7.97, "interband_onset_eV": null, "reflectance_percent": {"450 nm": 68, "550 nm": 71, "633 nm": 75, "650 nm": 76}, "permittivity_at_633_nm": {"ε1": -20, "ε2": 21}, "interband_ε2": {"0.5 eV": 202, "0.75 eV": 128, "1 eV": 68, "1.25 eV": 47, "1.5 eV": 34, "2 eV": 21, "3 eV": 12, "5 eV": 4.8}, "plasmonic_quality_−ε1/ε2_at_633_nm": 0.91, "colour_CIELAB": {"L*": 88, "a*": 1, "b*": 3, "C*": 3}, "sunlight_absorbed_by_an_opaque_piece_percent": 24, "daylight_through_a_10_nm_film_percent": 19, "width_of_hyperbolic_range_eV": null, "absorption_of_a_small_sphere_in_water_um2_per_um3": {"400 to 700 nm": 12, "700 to 1350 nm": 2.3}, "mean_interband_ε2_from_800_to_2500_nm": 86}, "ground_state": {"method": "r²SCAN", "program": "dft", "energy_above_hull_meV_per_atom": 89, "magnetic_order": "antiferromagnetic", "kind_of_order_is_decided_in_this_method": false}, "notes_on_the_results": {"notes": ["The free electrons' plasma energy is 3.60 eV (3.9 along a, 3.9 along b and 2.8 along c). The plasmon is given for light polarised in the direction in which the crystal conducts best. With the transitions between bands, the lowest plasmon lies at 7.97 eV, where that polarisation's ε₁ rises through zero and ε₂, with the free electrons' part, is 1.4.", "For light polarised in the direction in which the crystal conducts best, the ε₂ of the transitions between bands is already over 1 at 0.3 eV, the lowest energy that is looked at, so no onset is given. A clear window, in which it stays under 1 just above the plasmon, is looked for only where the plasmon lies under 5 eV.", "The absorption of a small sphere of it in water has no strong, clear peak between 0.5 and 5 eV, but rises to 112 μm² per μm³ by 5 eV. The sphere's plasmon needs ε₁ near −3.5 and a small ε₂.", "The order of its spins splits polarisations that the structure makes alike, so its contrast between polarisations and any hyperbolic range may owe something to that order, and aren't given as values.", "The remaining notes are on the crystal's structure and ground state.", "The magnetic order is undecided, since the lowest states are too close to rank with confidence.", "In its magnetic order, a distortion strains the crystal by up to 0.5%, which is averaged out in the structure that is given.", "The ground state leaves out spin–orbit coupling, which is strong on Ru, and can change or remove the moments, and with them the order and any gap."]}, "run_times": {"this_property": ["r²SCAN single point with independent-particle optics (16 atoms, 512 k-points, 297 bands, k·p interpolation between the k-points, spin-polarised): 4.0 min on 16 vCPUs (AMD EPYC)."]}}